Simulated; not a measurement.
{"formula": "CaB3O4(OH)3·H2O", "space_group": "P2_1/c", "property": "effective masses", "method": {"name": "r²SCAN without spin–orbit coupling or phonons, as the bare bands' conductivity masses, averaged over each edge's carriers at 300 K", "program": "The DFT code and BoltzTraP2 26.3.1", "known_error": "We have no test on bands as narrow as its holes', whose masses depend strongly on the functional, and whose real carriers often hop as small polarons, while in our tests the electrons' masses of 12 semiconductors were 8% off HSE06's."}, "notes": ["A carrier's mass is the harmonic mean over directions.", "The distance to the next band is the least at one k-point, among the states within 0.1 eV of the edge.", "Coordinates of k are in the reciprocal axes of the conventional cell.", "The remaining notes are on the crystal's structure and ground state.", "The gap in r²SCAN is typically 20 to 30% too narrow, by our tests."], "structure": {"cell": {"a": 6.054, "b": 11.251, "c": 8.78, "beta": 111.47}, "sites": [["Ca", "4e", 0.2332, 0.2058, 0.1335], ["H", "4e", 0.1785, 0.6058, 0.2983], ["H", "4e", 0.2077, 0.031, 0.5803], ["H", "4e", 0.2843, 0.527, 0.5175], ["H", "4e", 0.3627, 0.0781, 0.4144], ["H", "4e", 0.4823, 0.0305, 0.8206], ["B", "4e", 0.0077, 0.0533, 0.7229], ["B", "4e", 0.1858, 0.7105, 0.6682], ["B", "4e", 0.336, 0.6693, 0.9652], ["O", "4e", 0.0137, 0.1464, 0.8442], ["O", "4e", 0.0409, 0.5646, 0.3022], ["O", "4e", 0.1853, 0.7458, 0.0236], ["O", "4e", 0.2103, 0.081, 0.6728], ["O", "4e", 0.2203, 0.5553, 0.9142], ["O", "4e", 0.3585, 0.7321, 0.8175], ["O", "4e", 0.3795, 0.017, 0.1144], ["O", "4e", 0.4266, 0.1586, 0.4137]], "relaxed_in": "r²SCAN", "starting_structure": "a calculated one from the Materials Project"}, "values": {"electron_mass_mₑ": 0.57, "electron_masses_by_direction_mₑ": {"along b": 0.53, "along [10−1]": 0.57, "at 23° from [101]": 0.62}, "electron_density_of_states_mass_mₑ": 0.57, "effective_density_of_conduction_states_at_300_K_per_cm3": 1.1e+19, "conduction_bottom_at": "Γ", "distance_to_the_next_conduction_band_eV": 1.02, "hole_mass_mₑ": 9.5, "hole_masses_by_direction_mₑ": {"at 2° from c": 5.0, "along b": 11, "at 2° from the normal to the bc plane": 42}, "hole_density_of_states_mass_mₑ": 12, "effective_density_of_valence_states_at_300_K_per_cm3": 1.1e+21, "valence_top_at": "near k = (0.44, 0, 0.22)", "distance_to_the_next_valence_band_eV": 0.0}, "ground_state": {"method": "r²SCAN", "program": "dft", "energy_above_hull_meV_per_atom": 3, "magnetic_order": "none"}, "run_times": {"this_property": ["r²SCAN single point with band energies, 6 runs (68 atoms, 20 k-points): from 11 s (bands at 1 k-point) to 2.0 min (bands at 320 k-points) on 16 vCPUs (AMD EPYC), summing to 5.5 min.", "BoltzTraP2, band interpolation and Boltzmann transport (68 atoms, 7 bands, 514 irreducible k-points): 3 s on 4 vCPUs (AMD EPYC).", "Together these used 89 vCPU-minutes."]}}